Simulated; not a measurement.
{"formula": "HfSe", "space_group": "P-6m2", "property": "surface energy and work function", "of": {"face": "(1 0 -1 0)", "terminations": ["Hf, with Se at 1.02 Å beneath it as cut", "Se, with Hf at 1.02 Å beneath it as cut"]}, "method": {"name": "r²SCAN on a slab", "program": "dft", "known_error": "In our r²SCAN tests, work functions were 0.2 eV too low on average and up to 0.7 (37 faces of 16 crystals), and five elements' mean surface energies within 21% of measurement; compounds' are untested."}, "notes": ["The surface stress is rough: in our test on one face of a metal, it went from 0.8 to 1.9 N/m with the mesh and the thickness.", "The cut breaks 15.7 Hf–Hf (3.52 Å) and 15.7 Hf–Se (2.72 Å) bonds per nm², for the two new faces together.", "The slab's two sides differ, so its energy and stress are their means, and any pair of numbers is in the order of the terminations.", "The slab is bare and stoichiometric. A learned potential (PET-OMat) chose its cut and starting positions, from which r²SCAN relaxed it, with its middle held. A reconstruction may have been missed, and no other thickness was tried.", "The values leave out spin–orbit coupling."], "structure": {"cell": {"a": 3.515, "c": 3.613}, "sites": [["Hf", "1a", 0, 0, 0], ["Se", "1d", "1/3", "2/3", 0.5]], "relaxed_in": "r²SCAN", "starting_structure": "a calculated one from the Alexandria database", "slab": {"atoms": 10, "thickness_A": 15.2, "surface_cell": {"a": 3.52, "b": 3.61, "gamma": 90.0}}}, "values": {"mean_surface_energy_J_per_m2": 1.57, "work_function_eV": [4.56, 4.4], "mean_tensile_surface_stress_averaged_over_directions_N_per_m": 2.2, "outer_atoms_move_out_from_slab_middle_A": [{"Hf": -0.04}, {"Se": 0.09}]}, "ground_state": {"method": "r²SCAN", "program": "dft", "energy_above_hull_meV_per_atom": 0, "magnetic_order": "none"}, "notes_on_the_results": {"notes": ["The remaining notes are on the crystal's structure and ground state.", "Spin–orbit coupling takes the ground state's density of states at the Fermi level from 0.06 to 0.09 per eV per atom."]}, "run_times": {"this_property": ["The learned potential PET-OMat, first guess at the structure, which DFT may not use (2 atoms): 9 s on 4 vCPUs (Intel Xeon).", "The learned potential PET-OMat, screening and relaxations of candidate slabs, 3 runs (at most 112 atoms): from 11 s (1 face) to 49 s (12 faces) on 16 vCPUs, summing to 83 s.", "r²SCAN relaxation in a fixed cell (14 atoms, 121 k-points, cell with vacuum, 7 steps): 57 s on 16 vCPUs (AMD EPYC).", "r²SCAN relaxation in a fixed cell (10 atoms, 110 k-points, cell with vacuum, 6 steps): 77 s on 4 vCPUs (Intel Xeon).", "r²SCAN single point, 4 runs: from 67 s (2 atoms, 5,280 k-points) to 3.2 min (14 atoms, 256 k-points, cell with vacuum) on 4 vCPUs (Intel Xeon), summing to 7.2 min.", "r²SCAN relaxation in a fixed cell (16 atoms, 66 k-points, cell with vacuum, 5 steps): 29 s on 16 vCPUs (AMD EPYC).", "r²SCAN single point (16 atoms, 144 k-points, cell with vacuum): 35 s on 16 vCPUs (AMD EPYC).", "r²SCAN single point (4 atoms, 2,592 k-points): 27 s on 4 vCPUs (AMD EPYC 9R45).", "Together these used 91 vCPU-minutes.", "These runs were for 3 cuts of its faces together."]}}